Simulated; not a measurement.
{"formula": "ScAl7N8", "space_group": "Cm", "property": "a dopant's or impurity's charge states, levels and formation energy", "of": {"defect": "Ga on Sc's site"}, "series": ["Guests on Sc's site in ScAl7N8 (Cm)", "Ga on Sc's site in different crystals"], "results": {"r²SCAN": {"method": {"name": "r²SCAN supercell at one k-point, searched from several starting structures in PBEsol, corrected for its size, and set against HSE06's band edges, with the energies of the states that are stable or nearly so from a larger supercell of 128 atoms", "program": "VASP 6.6.1 for the supercells and the alignment of the band edges, and our DFT code for the host's permittivities, gap in HSE06 and competing phases, with our own scripts for the search, the relaxations and the size correction", "known_error": "As it's run here, against 16 measured levels of s and p elements on a site (12 in Si or Ge), this method was 0.09 eV off on average, or 7% of the gap (34% at worst), where guessing mid-gap is 31% off. That passed our mark. It gave no value for 2 more. The tests of the method as it's run here weren't blind: the calculation, and our rules for which values count, were refined after results on those cases had been seen, though nothing was fitted to them. Formation energies were checked only for 8 interstitial 3d metals in Si, and were 0.43 eV (16%) from measured ones on average, and mostly too low.", "formation_energies": "They are VASP's, all raised by 0.07 eV, which is our DFT code's difference from it on single points at a charge of 0, each with its own elements. That is because VASP's PAW files here are lighter."}, "values": {"host_band_gap_in_HSE06_eV": 5.35, "stable_charges": [0], "transition_levels": [], "formation_energy_with_fermi_level_at_valence_band_top_eV": {"0": -1.36}, "formation_energy_with_fermi_level_in_mid_gap_eV": -1.36, "growth_for_these_energies": {"favours_the_defect": "most", "chemical_potentials_from_elements_at_0_K_eV": {"Ga": 0.0, "Sc": -3.06}, "in_equilibrium_with": ["the phases into which the crystal would decompose, in its place", "solid GaN from the Materials Project", "solid ScN from the Materials Project"]}}, "bader_charges": {"method": "Bader's partition of r²SCAN's density in our DFT code, on VASP's structures and spins, in units of e. They are usually much smaller than formal charges.", "by_the_cell's_charge": {"0": {"guest": 1.66, "atom_that_it_replaces": 1.87, "nearest_neighbours": [{"element": "N", "count": 4, "mean_charge": -2.29, "in_the_perfect_crystal": -2.34}]}}}, "second_code": {"method": "Our DFT code repeated the stable states in r²SCAN as single points on VASP's structures and spins, with its own PAW files and its own energies of the elements. It then searched each for a lower electronic state, with the spin free and the atoms held. The structures, the band edges, any change in a larger supercell and any hydrogen-like estimate are taken from the first calculation, so those aren't checked. For a localised carrier only the closed shell at its structure was repeated, since its energy is taken from that.", "formation_energy_from_the_elements_in_mid_gap": {"VASP_eV": 1.64, "dft_eV": 1.71, "difference_as_percent": 4.0}, "search_by_charge": {"0": "It found no state more than 0.05 eV lower."}}}, "HSE06": {"method": {"name": "HSE06 supercell at one k-point, with the atoms relaxed from where r²SCAN left them after a search in PBEsol, and corrected for its size, with r²SCAN's changes of energy in a larger supercell of 128 atoms", "program": "Our DFT code, after the semilocal runs in VASP 6.6.1, with our own scripts for the search, the relaxations and the size correction", "known_error": "As it's run here, against 18 measured levels of s and p elements on a site (13 in Si or Ge), this method was 0.08 eV off on average, or 9% of the gap (36% at worst), and mostly too high, where guessing mid-gap is 32% off. That passed our mark. The tests of the method as it's run here weren't blind: the calculation, and our rules for which values count, were refined after results on those cases had been seen, though nothing was fitted to them."}, "values": {"host_band_gap_eV": 5.35, "stable_charges": null, "transition_levels": [{"charges": "+1/0", "above_valence_band_eV": null, "below_conduction_band_eV": null}]}}, "DD-RSH-CAM": {"method": {"name": "DD-RSH-CAM supercell at one k-point, with the atoms relaxed from where r²SCAN left them after a search in PBEsol, and corrected for its size, with r²SCAN's changes of energy in a larger supercell of 128 atoms", "program": "Our DFT code, after the semilocal runs in VASP 6.6.1, with our own scripts for the search, the relaxations and the size correction", "known_error": "As it's run here, against 16 measured levels of s and p elements on a site (13 in Si or Ge), this method was 0.10 eV off on average, or 10% of the gap (42% at worst), and mostly too high, where guessing mid-gap is 31% off. That passed our mark. It gave no value for 2 more. The tests of the method as it's run here weren't blind: the calculation, and our rules for which values count, were refined after results on those cases had been seen, though nothing was fitted to them."}, "values": {"host_band_gap_eV": 6.0, "stable_charges": null, "transition_levels": [{"charges": "+1/0", "above_valence_band_eV": null, "below_conduction_band_eV": null}]}}}, "agreement": "This defect has settled charges or levels only in r²SCAN, so no other functional confirms them.", "formation_energy_from_the_elements_in_mid_gap": {"about": "The guest comes from its element at 0 K, and any atom that it replaces returns to its own, so no compound limits their chemical potentials. The Fermi level is in the middle of HSE06's gap, and each method has its own lowest charge there. The elements have r²SCAN's structures and magnetic orders in each method, but for weak moments and moves worth under 0.05 eV, and any change that r²SCAN found in a larger supercell is added in each. Unless it's noted otherwise, the r²SCAN and rev-vdW-DF2 values are VASP's, shifted by our DFT code's difference from it on single points in r²SCAN. The HSE06 value comes from the same code and supercells as its levels, with no dispersion forces. The rev-vdW-DF2 value comes from single points in VASP on r²SCAN's structures and spins, at each charge within 0.5 eV of the lowest in r²SCAN. HSE06's and rev-vdW-DF2's formation energies haven't been checked against measurements. HSE06's value rests on elemental Sc, and a hybrid is poorly suited to a metal with partly filled d bands.", "r²SCAN": {"program": "VASP, shifted towards our DFT code", "charge": 0, "energy_eV": 1.71}, "HSE06": {"program": "our DFT code", "charge": 0, "energy_eV": 1.75, "by_charge_with_fermi_level_at_valence_band_top_eV": {"0": 1.75}}, "rev-vdW-DF2": {"program": "VASP, shifted towards our DFT code", "charge": 0, "energy_eV": 1.69}, "agreement": {"on_the_sign": "they agree", "spread_eV": 0.06, "spread_as_percent_of_the_mean_size": 3}}, "explaining_quantities": {"about": "These are for the first supercell, and the charges that came out stable, except those whose energy is only an estimate. Each functional relaxes from the last one's structure, and stops once it's predicted to gain under 8 meV more (16 in r²SCAN, after its first step), so distances may be a few hundredths of an Å off its own minimum, or still the last one's. One k-point can split bonds that should be equal, by as much as 6% for a soft centre in a narrow gap, and so a splitting of that size doesn't show a real distortion. A guest's move off its site may be false too. Orbitals are Kohn–Sham ones at the supercell's one k-point, which misses the band edges, and count from that functional's own valence-band top with no correction for the cell's charge, so they aren't transition levels. The nearest atoms needn't all be bonded.", "host_band_edges_on_r²SCAN's_structure_with_the_mean_potentials_aligned": {"r²SCAN": {"valence_band_top_eV": 0.0, "conduction_band_bottom_eV": 4.67}, "HSE06": {"valence_band_top_eV": -0.62, "conduction_band_bottom_eV": 4.72}}, "host_static_permittivity_in_r²SCAN_principal_values": [8.4, 8.5, 10.1], "r²SCAN": {"moments_and_shares": "within VASP's atomic spheres", "nearest_atoms_of_the_replaced_atom_Å": {"N": [2.03, 2.03, 2.04, 2.07]}, "by_charge": {"+1": {"is_settled": false, "nearest_atoms_Å": {"N": [1.93, 1.93, 1.93, 1.96]}, "guest_off_its_site_Å": 0.06, "largest_move_of_a_host_atom_Å": 0.15, "percent_of_the_trapped_carrier_on_the_guest": 0}, "0": {"nearest_atoms_Å": {"N": [1.92, 1.93, 1.93, 1.95]}, "guest_off_its_site_Å": 0.05, "largest_move_of_a_host_atom_Å": 0.12, "the_cell's_moment_μB": 0, "highest_filled_orbital": {"eV": 0.05, "percent_on_the_guest": 1}, "lowest_empty_orbital": {"eV": 5.25, "percent_on_the_guest": 1}}}}, "HSE06": {"moments_and_shares": "Hirshfeld's and Voronoi's, in our DFT code", "nearest_atoms_of_the_replaced_atom_Å": {"N": [2.02, 2.02, 2.03, 2.07]}, "by_charge": {"+1": {"is_settled": false, "nearest_atoms_Å": {"N": [1.93, 1.93, 1.93, 1.95]}, "guest_off_its_site_Å": 0.06, "largest_move_of_a_host_atom_Å": 0.16, "the_cell's_moment_μB": 1, "moment_on_the_guest_μB": 0.0, "highest_filled_orbital": {"eV": 0.11, "percent_on_the_guest": 1}, "lowest_empty_orbital": {"eV": 1.17, "percent_on_the_guest": 0}}, "0": {"is_settled": false, "nearest_atoms_Å": {"N": [1.93, 1.93, 1.93, 1.96]}, "guest_off_its_site_Å": 0.06, "largest_move_of_a_host_atom_Å": 0.12, "the_cell's_moment_μB": 0, "highest_filled_orbital": {"eV": 0.04, "percent_on_the_guest": 1}, "lowest_empty_orbital": {"eV": 6.13, "percent_on_the_guest": 1}}}}, "DD-RSH-CAM": {"moments_and_shares": "Hirshfeld's and Voronoi's, in our DFT code", "nearest_atoms_of_the_replaced_atom_Å": {"N": [2.02, 2.02, 2.03, 2.07]}, "by_charge": {"+1": {"is_settled": false, "nearest_atoms_Å": {"N": [1.93, 1.93, 1.93, 1.96]}, "guest_off_its_site_Å": 0.06, "largest_move_of_a_host_atom_Å": 0.16, "the_cell's_moment_μB": 1, "moment_on_the_guest_μB": 0.0, "highest_filled_orbital": {"eV": 0.11, "percent_on_the_guest": 1}, "lowest_empty_orbital": {"eV": 2.29, "percent_on_the_guest": 0}}, "0": {"is_settled": false, "nearest_atoms_Å": {"N": [1.93, 1.93, 1.94, 1.96]}, "guest_off_its_site_Å": 0.05, "largest_move_of_a_host_atom_Å": 0.11, "the_cell's_moment_μB": 0, "highest_filled_orbital": {"eV": 0.03, "percent_on_the_guest": 1}, "lowest_empty_orbital": {"eV": 7.0, "percent_on_the_guest": 1}}}}}, "structure": {"host": {"relaxed_in": "r²SCAN", "relaxed_by": "our DFT code", "cell": {"a": 10.037, "b": 6.322, "c": 7.426, "beta": 132.42}, "sites": [["Sc", "2a", 0, 0, 0], ["Al", "2a", 0.0914, 0, 0.6677], ["Al", "2a", 0.5068, 0, 0.0055], ["Al", "2a", 0.5827, 0, 0.6645], ["Al", "4b", 0.2545, 0.253, 0.5017], ["Al", "4b", 0.3413, 0.2476, 0.1728], ["N", "2a", 0.2063, 0, 1.0004], ["N", "2a", 0.2828, 0, 0.6684], ["N", "2a", 0.7005, 0, 0.0034], ["N", "2a", 0.7621, 0, 0.6476], ["N", "4b", 0.0329, 0.2643, 0.1804], ["N", "4b", 0.4455, 0.2523, 0.5034]], "starting_structure": "an ordered model of a disordered alloy, made by putting other elements into a structure from the Materials Project or the Crystallography Open Database and relaxing it with the learned potential PET-OMat"}, "defect_in_r²SCAN": {"supercell_vectors_Å": [[-5.012, 6.322, 5.48], [5.012, 6.322, -5.48], [-5.026, 6.322, -5.484]], "the_16_nearest_atoms_from_the_guest_by_charge_Å": {"+1, not settled": [["N", -0.6, 1.59, 0.91], ["N", -0.6, -1.59, 0.91], ["N", -0.64, 0.0, -1.82], ["N", 1.96, 0.0, -0.02], ["Al", 2.49, -1.56, 0.92], ["Al", 2.49, 1.56, 0.92], ["Al", 0.0, 1.54, -2.67], ["Al", 0.0, -1.54, -2.67], ["Al", -2.51, 1.57, 0.9], ["Al", -2.51, -1.57, 0.9], ["Al", 2.52, 0.0, -1.84], ["Al", -0.01, 1.58, 2.69], ["Al", -0.01, -1.58, 2.69], ["N", -3.12, 0.0, 0.0], ["Al", 0.0, -3.13, -0.01], ["Al", -2.55, 0.0, -1.82]], "0": [["N", -0.6, 1.58, 0.93], ["N", -0.6, -1.58, 0.93], ["N", -0.64, 0.0, -1.82], ["N", 1.95, 0.0, 0.0], ["Al", 2.49, -1.56, 0.94], ["Al", 2.49, 1.56, 0.94], ["Al", -2.5, 1.57, 0.92], ["Al", -2.5, -1.57, 0.92], ["Al", 2.51, 0.0, -1.82], ["Al", -0.02, -1.55, -2.7], ["Al", -0.01, 1.55, -2.7], ["N", -3.12, 0.0, 0.01], ["Al", -2.54, 0.0, -1.81], ["Al", -0.01, -3.13, 0.02], ["Al", -0.01, 3.13, 0.02], ["Al", -0.01, 1.57, 2.72]]}}}, "notes": {"on all the methods": ["Charges from +2 to −2 were calculated, in a supercell of 64 atoms whose images lie 9.8 Å apart. There, at one mean-value k-point, away from Γ, VASP relaxed 29 defect structures with PBEsol, and then, with r²SCAN, the best at each charge that the defect held. A relaxation stops, often at its first step in the second functional, once it is predicted to gain under 4 meV more in the first or 8 meV in the second (16 after its first step), and that gain is counted. One that runs out of steps may have up to 50 meV left. The size correction (after Kumagai and Oba) uses a static permittivity of 8.4 to 10.1 by axis. Of the structures in PBEsol, 4 began from random distortions, at a charge of 0. Where PBEsol left other forms near the best there, the lowest few were relaxed in r²SCAN too. Last, one in PBEsol began from the best structure of a nearby charge. That stage found no clearly lower state that is counted.", "An electron that might trap itself beside it wasn't sought.", "Only the nearest neighbours are listed, so longer bonds may be left out.", "Every value leaves out spin–orbit coupling, which in r²SCAN hardly changes the host's gap.", "The host was relaxed with its symmetry kept. On a coarser k-mesh that both codes took, VASP's gap with the supercell's PAW files differs from our DFT code's in HSE06 by −0.011 eV (−0.2%), and in DD-RSH-CAM by −0.051 eV (−0.8%). The conduction-band bottom is set by our DFT code's gap, so depths below it from VASP's cells would change by as much against VASP's own.", "DD-RSH-CAM's share of exact exchange comes from the electronic permittivity in r²SCAN, and wasn't made self-consistent. Fitted to the screening in the random-phase approximation on r²SCAN's bands, its inverse range is 1.42 Å⁻¹.", "The search can still miss a lower structure. In 91 settled defects of a random sample, twelve further random starting structures at each charge that they held lowered the least energy at some Fermi level by over 0.1 eV in 11, in r²SCAN's first supercell. The median of those falls was 0.4 eV (17% of the gap), and the largest 1.9 eV. Counting unstable charges too, 27 of 424 states fell by over 0.1 eV. This record's values include no such further random structures.", "To scale any error here, 0.1 eV is 1.9% of this crystal's gap in HSE06. The tests and other runs of ours that the methods' notes cite mostly used earlier builds of the programs."], "on r²SCAN": ["Its formation energy is below zero at every Fermi level, so either the crystal takes up this defect in bulk, or a competing phase that would limit it isn't listed.", "Aligned by the mean electrostatic potential, HSE06's valence-band top lies 0.62 eV below r²SCAN's, and its conduction-band bottom 0.05 eV above r²SCAN's, whose gap is 4.67 eV with the supercell's settings. Unless it is said below, a deep level stays put while those edges move, so its depth changes by that edge's shift.", "With r²SCAN, VASP also relaxed the states that are stable or nearly so in a larger supercell, of 128 atoms whose images lie 11.9 Å apart, and corrected them likewise. That changed their energies by −0.04 eV at +1 with the hole trapped and −0.02 eV at 0. The results include those changes, while the structures and the relaxation that follows a capture are the first cell's. Any other charge takes the change of the nearest one that was repeated without a trapped carrier. Counting from the valence-band top, the first cell alone gave (+1/0) at 0.43 eV. Not all of that is settled.", "At a charge of 0, it has 4 N at 1.92 to 1.95 Å, where Sc had 4 N at 2.02 to 2.07 Å. At a charge of +1 the defect has the localised hole. It is shared by two N, which close from 2.96 to 2.72 Å and hold 33% of its orbital each.", "These energies put the crystal 84 meV per atom above its competing phases of other formulas, so it is taken as level with them, which narrows the chemical potentials' range or fixes them.", "The following capture's numbers are only for information, and aren't settled, since the energy of one of its two charges isn't. At a charge of +1 the defect can capture an electron from the conduction-band bottom, which frees 4.90 eV. The atoms then move, by 1.3 amu^½ Å in mass-weighted distance, and give 0.70 eV to phonons, so the emission peaks at 4.20 eV. Of that relaxation, 0.22 eV is the correction for the cell's size, mostly for the ions' polarisation beyond it. The motion and its forces are only those within the cell. By the forces that set off that motion, the phonons' mean energy is 72 meV, and so the Huang–Rhys factor is 9.7. That makes the band 0.53 eV wide at half its height in the cold, and 0.56 eV at 300 K. The two states' parabolas cross 6.3 eV up, which is the classical barrier to capture without light. Any error in HSE06's gap passes into these energies.", "A hole traps itself beside it by 0.45 eV, and in the perfect crystal by 0.40 eV, so the defect hardly binds it, and the energy and levels at a charge of +1 aren't counted.", "These numbers aren't settled, and are only for information. With the Fermi level at the valence-band top, the formation energy came out at 0.06 eV at a charge of +2 and −1.80 eV at +1. A localised carrier's energy is from an orbital of the distorted cell without it, and moves with its band edge from r²SCAN to HSE06. Counted from the valence-band top, the runs put the level (+1/0) at 0.45 eV.", "With the Fermi level at the valence-band top, the formation energy is 10.87 eV at a charge of −2. By these runs that charge is never stable, and in a larger cell the defect may not keep it.", "N₂ is taken as no richer than at 1000 K and 1 bar, and all else is at 0 K. No growth is in equilibrium with so unstable a crystal. ", "HSE06 often makes so wide a gap too narrow, by a few tenths of an eV or, in the widest, by over 2 eV, so levels may lie further from one edge or both than is given, and one just inside the true gap may be missed. The edges' error also passes into the formation energies of charged states, and of those with a shallow or localised carrier.", "The chemical potentials rest on energies at 0 K in r²SCAN, by our DFT code, of the elements, the host and any competing phases, each relaxed within its symmetry and searched for lower magnetic states in small cells. Those phases were picked from lists of known and predicted crystals by earlier calculations and learned potentials' estimates, so one may have been missed. Unmeasured cells that seem to be only the host with a little of the guest weren't counted.", "The formation energy depends only on the difference between the two chemical potentials, and other pairs may give the same."], "on HSE06": ["Our DFT code then relaxed the perfect cell and four of the defect's structures in HSE06, on the same lattice. The perfect cell's atoms moved by up to 0.01 Å, which gained 0.01 eV, and the defect's structures were given the same moves beforehand. The valence-band top and the gap of 5.35 eV are HSE06's by our DFT code for the crystal's own cell, whose atoms were relaxed likewise, but on a k-mesh and with its symmetry kept. That hardly changed the gap.", "The study in r²SCAN has these doubts. A hole traps itself beside it by 0.45 eV, and in the perfect crystal by 0.40 eV, so the defect hardly binds it, and the energy and levels at a charge of +1 aren't counted. The hybrid started only from its structures, so a level beside a charge of +1 isn't settled here either.", "At each structure's end our DFT code searched for a lower electronic state, with the net spin free. The atoms were held in that search, so it can miss a state that is lower only once they have moved. For the states that count it found none more than 0.03 eV lower.", "With r²SCAN, VASP also relaxed the states that are stable or nearly so in a larger supercell, of 128 atoms whose images lie 11.9 Å apart, and corrected them likewise. That changed their energies by −0.04 eV at +1 and −0.02 eV at 0. HSE06 wasn't run in that cell, and its energies at those charges are given the same changes. Any other charge takes the change of the nearest one that was repeated without a trapped carrier. Where its own hole is spread and not trapped, that state takes the change of the one without it.", "As the Fermi level rises through the gap, the defect's charge seems to go from +1 to 0. (+1/0) isn't settled, and came out 0.22 eV above the valence-band top and 5.13 eV below the conduction-band bottom. No negative state was found to be stable in the gap.", "Counting from the valence-band top, the study from r²SCAN's energies, in the same gap, has (+1/0) at 0.45 eV. That study's energy at a charge of +1 isn't plain r²SCAN's, whose self-interaction tends to spread a carrier. The trapped hole's energy is taken from its orbital, as calculated in the same structure without that carrier. Not all of that study's levels are settled.", "At a charge of 0, it has 4 N at 1.94 Å, where Sc had 4 N at 2.02 to 2.06 Å. At a charge of +1, with one unpaired electron and 73% of the atoms' spin on two N, it has 4 N at 1.93 to 1.95 Å, where Sc had 4 N at 2.02 to 2.06 Å.", "The defect's own relaxation in HSE06 gained 0.01 eV at +2, 0.01 eV at +1, 0.01 eV at 0 and 0.02 eV at −2. With self-interaction taken out, the study in r²SCAN traps a hole 0.45 eV from the valence-band top, at a charge of +1. Methods can differ by half an eV or more on such a carrier, even on one structure.", "The following capture's numbers are only for information, and aren't settled, since its level isn't. At a charge of +1 the defect can capture an electron from the conduction-band bottom, which frees 5.13 eV. The atoms then move, by 1.4 amu^½ Å in mass-weighted distance, and give 0.71 eV to phonons, so the emission peaks at 4.41 eV. Of that relaxation, 0.13 eV is the correction for the cell's size, mostly for the ions' polarisation beyond it. The motion and its forces are only those within the cell. By the forces that set off that motion, the phonons' mean energy is 73 meV, and so the Huang–Rhys factor is 9.8. That makes the band 0.54 eV wide at half its height in the cold, and 0.57 eV at 300 K. The two states' parabolas cross 6.8 eV up, which is the classical barrier to capture without light. Any error in HSE06's gap passes into these energies.", "HSE06 often makes so wide a gap too narrow, by a few tenths of an eV or, in the widest, by over 2 eV, so levels may lie further from one edge or both than is given, and one just inside the true gap may be missed.", "The search can miss holes that are trapped on separate anions, and the hybrid was given a further start for them only where its notes say so, on one choice of atoms. So a state with several holes may lie lower than any here, by some tenths of an eV or more, which would move or add levels on the valence band's side."], "on DD-RSH-CAM": ["Our DFT code then relaxed the perfect cell and four of the defect's structures in DD-RSH-CAM, on the same lattice. The perfect cell's atoms moved by up to 0.01 Å, which gained 0.01 eV, and the defect's structures were given the same moves beforehand. The valence-band top and the gap of 6.00 eV are DD-RSH-CAM's by our DFT code for the crystal's own cell, whose atoms were relaxed likewise, but on a k-mesh and with its symmetry kept. That hardly changed the gap. DD-RSH-CAM's share of exact exchange falls from 100% at short range to 22% at long range, which is the inverse of the crystal's electronic permittivity, and is half way between at 0.3 Å.", "The study in r²SCAN has these doubts. A hole traps itself beside it by 0.45 eV, and in the perfect crystal by 0.40 eV, so the defect hardly binds it, and the energy and levels at a charge of +1 aren't counted. The hybrid started only from its structures, so a level beside a charge of +1 isn't settled here either.", "At each structure's end our DFT code searched for a lower electronic state, with the net spin free. The atoms were held in that search, so it can miss a state that is lower only once they have moved. For the states that count it found none more than 0.03 eV lower.", "With r²SCAN, VASP also relaxed the states that are stable or nearly so in a larger supercell, of 128 atoms whose images lie 11.9 Å apart, and corrected them likewise. That changed their energies by −0.04 eV at +1 and −0.02 eV at 0. DD-RSH-CAM wasn't run in that cell, and its energies at those charges are given the same changes. Any other charge takes the change of the nearest one that was repeated without a trapped carrier. Where its own hole is spread and not trapped, that state takes the change of the one without it.", "As the Fermi level rises through the gap, the defect's charge seems to go from +1 to 0. (+1/0) isn't settled, and came out 0.71 eV above the valence-band top and 5.29 eV below the conduction-band bottom. No negative state was found to be stable in the gap.", "Counting from the valence-band top, the study from r²SCAN's energies, in HSE06's gap of 5.3 eV, has (+1/0) at 0.45 eV. That puts (+1/0) 4.90 eV below HSE06's conduction-band bottom. That study's energy at a charge of +1 isn't plain r²SCAN's, whose self-interaction tends to spread a carrier. The trapped hole's energy is taken from its orbital, as calculated in the same structure without that carrier. Not all of that study's levels are settled.", "At a charge of 0, it has 4 N at 1.94 Å, where Sc had 4 N at 2.02 to 2.06 Å. At a charge of +1, with one unpaired electron and 79% of the atoms' spin on two N, it has 4 N at 1.93 to 1.96 Å, where Sc had 4 N at 2.02 to 2.06 Å.", "The defect's own relaxation in DD-RSH-CAM gained 0.02 eV at +2, 0.01 eV at +1, 0.01 eV at 0 and 0.02 eV at −2. With self-interaction taken out, the study in r²SCAN traps a hole 0.45 eV from the valence-band top, at a charge of +1. Methods can differ by half an eV or more on such a carrier, even on one structure.", "The following capture's numbers are only for information, and aren't settled, since its level isn't. At a charge of +1 the defect can capture an electron from the conduction-band bottom, which frees 5.29 eV. The atoms then move, by 1.5 amu^½ Å in mass-weighted distance, and give 0.83 eV to phonons, so the emission peaks at 4.47 eV. Of that relaxation, 0.12 eV is the correction for the cell's size, mostly for the ions' polarisation beyond it. The motion and its forces are only those within the cell. By the forces that set off that motion, the phonons' mean energy is 74 meV, and so the Huang–Rhys factor is 11. That makes the band 0.58 eV wide at half its height in the cold, and 0.62 eV at 300 K. The two states' parabolas cross 6.0 eV up, which is the classical barrier to capture without light. Any error in DD-RSH-CAM's gap passes into these energies.", "The search can miss holes that are trapped on separate anions, and the hybrid was given a further start for them only where its notes say so, on one choice of atoms. So a state with several holes may lie lower than any here, by some tenths of an eV or more, which would move or add levels on the valence band's side."]}, "run_times": ["HSE06 single point, with a search for lower states, in our DFT code, 2 runs (64 atoms): 100 to 113 s each on 8 vCPUs (AMD EPYC, Intel Xeon).", "HSE06 relaxation, with a search for lower states, in our DFT code, 5 runs (64 atoms): 65 to 413 s each on 8 vCPUs (AMD EPYC, Intel Xeon).", "HSE06 band edges of the host in our DFT code (16 atoms): 15 s on 16 vCPUs (AMD EPYC).", "HSE06 relaxation of the host's own cell in our DFT code (16 atoms): 73 s on 8 vCPUs (Intel Xeon).", "HSE06 band edges of the host in our DFT code (16 atoms): 43 s on 8 vCPUs (AMD EPYC).", "DD-RSH-CAM single point, with a search for lower states, in our DFT code, 2 runs (64 atoms): 108 to 198 s each on 8 vCPUs (AMD EPYC, Intel Xeon).", "DD-RSH-CAM relaxation, with a search for lower states, in our DFT code, 5 runs (64 atoms): 95 to 860 s each on 8 vCPUs (AMD EPYC, Intel Xeon).", "DD-RSH-CAM band edges of the host in our DFT code (16 atoms): 23 s on 16 vCPUs (AMD EPYC).", "DD-RSH-CAM relaxation of the host's own cell in our DFT code (16 atoms): 127 s on 8 vCPUs (Intel Xeon).", "DD-RSH-CAM band edges of the host in our DFT code (16 atoms): 192 s on 8 vCPUs (Intel Xeon).", "HSE06 single point of a reference in our DFT code, 2 runs (2 to 4 atoms): 32 to 38 s each on 8 vCPUs (AMD EPYC).", "r²SCAN single point, with a search for lower states, in our DFT code, 3 runs (64 atoms): 20 to 52 s each on 8 vCPUs (AMD EPYC, Intel Xeon).", "r²SCAN single point of a reference in our DFT code, 2 runs (2 to 4 atoms): 4 to 8 s each on 8 vCPUs (AMD EPYC)."]}